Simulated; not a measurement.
{"film": "hydrogenated amorphous carbon (a-C:H) with 36% H", "guest": "Ir", "method": "Plane-wave PAW DFT in our DFT code, at Γ, in fixed periodic cells with one added atom of the guest. Many starts were proposed by a learned potential, and r²SCAN found every structure here, with a cutoff of 330 eV, coarse grids and a held total spin. Energies are single points at those structures, with a free spin and the program's search for lower electronic states, in r²SCAN, r²SCAN+rVV10 and PBEsol at 570 eV, and in HSE06 and DD-PBE0 at 510 eV. (The cutoffs are smooth, and the program's warnings quote their upper ends, 10% higher.) Another method may prefer another site, spin or path than r²SCAN's. DD-PBE0 is PBE0 with 1/ε∞ of exact exchange, here 0.27. A full shell with a wide gap was tested for a magnetic state only in r²SCAN. There is no spin–orbit coupling, and no thermal or zero-point term. A cell's highest filled and lowest empty Kohn–Sham levels are given where they lie at the guest, shifted for its images, which can put them outside the gap.", "cells": "The film is modelled by 5 periodic cells, with no surface, which were chosen from 12 for a low energy and a wide gap. Each was built from chosen groups, with no dangling bond, by Wooten, Winer and Weaire's bond switching on our own rough springs, at a chosen 1.75 g/cm³, so its chemistry is assumed, and a deposited film has more defects. The learned potential PET-MAD-S 1.6 then relaxed each, with or without a brief anneal, and kept whichever of 20 or more local disturbances lowered it, and r²SCAN+rVV10 relaxed it to zero stress. This record uses 2 of them.", "check_against_measurements": "We found no measured energy of solution or charge level to check these against. Ten ions' bonds in silica, two silicate glasses and As₂Se₃ were a mean of 3.7% from those in X-ray absorption, and mostly too long, which missed our mark of 3%. The measured ions have compensating charges nearby, which these lack, and six are in a glass of another composition.", "known_errors": "Cells scatter by a median 0.14 eV, and in 10 trials another seed's first search moved the stablest energy by a mean of 0.15 eV (each about 6% of a typical one), and at worst by 0.65 eV. In cells four times as large, 9 energies at charge +1 moved by a mean of 0.02 eV (about 1%), 16 at +2 by 0.10 eV (2%), and 10 at higher charges by 0.25 eV (5%), and at worst by 0.53 eV. About a tenth of charged sites have a potential that is centred away from the guest, and can be further off. VASP's r²SCAN, at the same structures, differed from 21 energies of solution by a mean of 0.04 eV (1.5%). A search twice as hard found a site over 0.1 eV lower for 16 of 81 charges, and ended that much higher for 3. Real films have rarer and deeper sites, and other defects, than a few small cells do, and their density may differ.", "film_alone": {"atoms_in_a_cell": {"C": 96, "H": 54}, "density_g_per_cm3": 1.75, "r²SCAN_permittivity_at_Γ_as_a_median_of_three_cells": {"static": 3.82, "optical": 3.73}, "gap_at_Γ_eV": {"r²SCAN": 2.42, "r²SCAN+rVV10": 2.41, "PBEsol": 2.22, "HSE06": 3.15, "DD-PBE0": 4.03}}, "definitions": "An energy of solution is that of moving one atom from its own crystal (fcc Ir, relaxed in each semilocal method on a dense mesh), or from the vacuum, to the lowest site found in a cell. Any electrons go to or from the middle of that method's gap. A real contact sets another Fermi level, and each eV higher adds the charge × 1 eV, so a negative energy needn't mean that the metal dissolves. A charge is the whole cell's, and needn't be the guest's oxidation state. Its images are corrected by Kumagai and Oba's scheme. Charges from −1 to +2 were tried. A learned potential relaxed over 100 starts in a cell, in its voids and its bonds, and at each charge r²SCAN relaxed the lowest few and some others. The guest replaces no atom, so a slow reaction with the film could end lower. A charge has values only if r²SCAN leaves no loose electron, hole or spin in the film in at least half of the cells, though the film's own bonds may take up or give a pair of electrons. A level under 0 or over the gap lies in a band. Two of the film's atoms count as bonded up to 0.33 Å over their covalent radii's sum, unless both are Si, Ge, B or P and they share two or more N, O or C neighbours. A bond is listed as broken or made only if their distance also changes by over 0.5 Å, and a metal's contacts with metals, Si or Ge aren't listed.", "stablest_charge_at_mid-gap": {"r²SCAN": "0", "r²SCAN+rVV10": "0", "PBEsol": "0", "HSE06": "0", "DD-PBE0": "0"}, "its_mean_energy_of_solution_eV": {"from_its_crystal": {"r²SCAN": 1.97, "r²SCAN+rVV10": 1.96, "PBEsol": 2.09}, "from_the_free_atom": {"r²SCAN": -5.13, "r²SCAN+rVV10": -5.62, "PBEsol": -6.29, "HSE06": -4.53, "DD-PBE0": -4.46}}, "references'_moments_μB": {"the_free_atom": 3.0}, "mean_charge_levels_over_the_valence_edge_eV": {"r²SCAN": {"+1/0": -0.02, "0/−1": 1.49}, "r²SCAN+rVV10": {"+1/0": -0.03, "0/−1": 1.46}, "PBEsol": {"+1/0": 0.07, "0/−1": 1.31}, "HSE06": {"+1/0": 0.33, "0/−1": 1.95}, "DD-PBE0": {"+1/0": 0.74, "0/−1": 2.41}}, "methods_agree_on": {"the_stablest_charge": true, "the_sign_from_its_crystal": true, "the_sign_from_the_free_atom": true}, "by_charge": {"−1": {"mean_from_its_crystal_eV": {"r²SCAN": 2.25, "r²SCAN+rVV10": 2.21, "PBEsol": 2.29}, "mean_from_the_free_atom_eV": {"r²SCAN": -4.85, "r²SCAN+rVV10": -5.36, "PBEsol": -6.09, "HSE06": -4.16, "DD-PBE0": -4.07}, "r²SCAN_lowest_sites": {"cell 1": {"from_its_crystal_eV": 2.1, "charge_correction_in_that_eV": 0.4, "film's_bonds_changed": {"broken": {"C–H": 1}}, "neighbours_Å": "H 1.53, C 2.00, C 2.07, C 2.10, C 2.14", "guest's_Bader_charge_e": 0.41, "cell's_moment_μB": 0, "atoms_within_3.6_Å_of_the_guest_xyz": "H 1.23 0.55 0.73; C 0.30 -1.83 0.75; C 1.16 -0.79 -1.53; C 0.55 0.44 -1.98; C -0.58 -1.17 1.70; H 1.32 -1.98 1.10; H 1.02 2.48 0.42; H -1.63 -1.46 1.67; C 0.33 -2.03 -1.85; C -0.06 -2.76 -0.41; H 1.20 1.28 -2.19; H -1.55 2.40 0.24; C -0.62 0.17 -2.93; C -2.58 -0.22 -1.61; H 1.05 -0.58 2.86; C 2.64 -0.99 -1.33; C -0.01 -0.80 3.05; C -2.07 -1.46 -1.88; H 2.79 -1.47 -0.36; C -0.84 -1.40 -2.75; C -1.94 0.74 -2.48; H -2.17 0.44 2.39; H 3.14 -0.02 -1.26; H 0.54 2.78 2.09; C -1.48 -3.21 -0.40; C 0.87 3.27 1.18; H -0.01 1.33 3.34"}, "cell 2": {"from_its_crystal_eV": 2.4, "charge_correction_in_that_eV": 0.48, "film's_bonds_changed": {"broken": {"C–H": 1}}, "neighbours_Å": "H 1.61, C 2.08, C 2.19, C 2.20, C 2.25, C 2.31", "guest's_Bader_charge_e": 0.41, "cell's_moment_μB": 0, "atoms_within_3.6_Å_of_the_guest_xyz": "H -0.15 0.93 1.30; C 1.30 -1.61 0.14; C 0.94 1.87 -0.65; C 0.16 -2.11 -0.61; C -0.92 -1.55 1.34; C 0.80 1.09 -1.87; H -2.06 -0.51 -1.10; C -0.95 -2.63 0.28; C 2.70 -0.20 -1.31; H -1.92 0.50 2.30; C 1.50 -2.13 1.57; C 0.19 -1.91 2.36; H -2.90 0.34 0.91; C 1.90 0.28 -2.42; H 0.15 2.74 1.46; C 3.03 0.72 -0.38; C 2.55 -1.69 -0.82; C 0.02 3.13 -0.59; C 2.40 2.09 -0.21; C -1.36 2.70 -1.07; C 0.65 -2.53 -1.91; C -2.61 -1.44 -1.29; C -0.11 1.69 -2.93; C -2.79 -0.03 1.93; H -0.73 -0.33 -3.31; C -2.39 -1.51 1.91; C -1.42 2.15 -2.28; C -2.39 -2.56 -0.34; C 3.45 0.28 0.88"}}}, "0": {"mean_from_its_crystal_eV": {"r²SCAN": 1.97, "r²SCAN+rVV10": 1.96, "PBEsol": 2.09}, "mean_from_the_free_atom_eV": {"r²SCAN": -5.13, "r²SCAN+rVV10": -5.62, "PBEsol": -6.29, "HSE06": -4.53, "DD-PBE0": -4.46}, "r²SCAN_lowest_sites": {"cell 1": {"from_its_crystal_eV": 1.66, "film's_bonds_changed": {"broken": {"C–H": 1}}, "neighbours_Å": "H 1.53, C 2.00, C 2.07, C 2.10, C 2.14", "guest's_Bader_charge_e": 0.42, "cell's_moment_μB": 1.0, "atoms_within_3.6_Å_of_the_guest_xyz": "H 1.24 0.54 0.73; C 0.30 -1.83 0.75; C 1.15 -0.79 -1.53; C 0.55 0.44 -1.98; C -0.58 -1.17 1.70; H 1.32 -1.99 1.10; H 1.00 2.45 0.49; H -1.63 -1.46 1.67; C 0.32 -2.03 -1.85; C -0.06 -2.77 -0.42; H 1.20 1.27 -2.20; H -1.56 2.40 0.25; C -0.62 0.17 -2.93; C -2.59 -0.22 -1.61; H 1.05 -0.58 2.86; C 2.63 -0.98 -1.33; C -0.02 -0.80 3.05; C -2.08 -1.46 -1.87; H 2.79 -1.46 -0.36; C -0.85 -1.40 -2.76; C -1.95 0.74 -2.48; H -2.18 0.43 2.39; H 3.13 -0.01 -1.26; C -1.48 -3.22 -0.41; H 0.51 2.82 2.14; H -0.01 1.34 3.33; C 0.86 3.27 1.20"}, "cell 2": {"from_its_crystal_eV": 2.28, "film's_bonds_changed": "none", "neighbours_Å": "C 2.06, H 2.10, C 2.11, C 2.13, C 2.13, C 2.22", "guest's_Bader_charge_e": 0.33, "cell's_moment_μB": 1.0, "guest's_Hirshfeld_moment_μB": 0.36, "atoms_within_3.6_Å_of_the_guest_xyz": "C 0.80 -1.81 0.58; H -1.28 -0.71 1.51; C 0.42 1.27 -1.63; C 1.93 -0.30 -0.85; C 0.53 2.02 -0.39; C -0.36 -2.18 -0.13; C 2.42 0.64 0.07; C 1.44 0.29 -2.12; H -2.56 -0.53 -0.62; C 2.00 -1.85 -0.39; C 1.96 2.09 0.17; C 0.08 -2.58 -1.47; C -1.51 -1.73 1.92; H -1.21 -0.26 -2.88; C -1.50 -2.67 0.74; C 0.96 -2.21 2.04; C 2.91 0.22 1.28; C -0.60 1.78 -2.61; H -0.34 2.67 1.76; C -0.44 3.20 -0.26; C 1.43 -2.59 -1.56; C -1.82 2.74 -0.72; C -1.90 2.20 -1.93; C -0.34 -2.03 2.87; C -3.13 -1.44 -0.80"}}}, "+1": {"mean_from_its_crystal_eV": {"r²SCAN": 3.2, "r²SCAN+rVV10": 3.19, "PBEsol": 3.13}, "mean_from_the_free_atom_eV": {"r²SCAN": -3.9, "r²SCAN+rVV10": -4.39, "PBEsol": -5.25, "HSE06": -3.28, "DD-PBE0": -3.18}, "r²SCAN_lowest_sites": {"cell 1": {"from_its_crystal_eV": 3.31, "charge_correction_in_that_eV": 0.28, "film's_bonds_changed": {"broken": {"C–H": 1}}, "neighbours_Å": "H 1.53, C 2.01, C 2.07, C 2.10, C 2.15", "guest's_Bader_charge_e": 0.43, "cell's_moment_μB": 0, "atoms_within_3.6_Å_of_the_guest_xyz": "H 1.27 0.52 0.69; C 0.29 -1.84 0.75; C 1.12 -0.80 -1.54; C 0.52 0.43 -1.99; C -0.59 -1.19 1.69; H 1.31 -2.00 1.10; H 0.96 2.41 0.56; H -1.65 -1.46 1.65; C 0.29 -2.04 -1.85; H 1.18 1.25 -2.22; C -0.08 -2.78 -0.43; H -1.58 2.40 0.25; C -0.66 0.16 -2.93; H 1.03 -0.59 2.85; C 2.61 -0.99 -1.34; C -2.63 -0.23 -1.63; C -0.03 -0.81 3.04; H 2.77 -1.46 -0.37; C -2.11 -1.48 -1.88; C -0.88 -1.41 -2.76; C -1.98 0.72 -2.49; H -2.20 0.42 2.38; H 3.09 -0.01 -1.28; H -0.04 1.33 3.33; C -1.50 -3.23 -0.42; C 0.82 3.27 1.23"}, "cell 2": {"from_its_crystal_eV": 3.09, "charge_correction_in_that_eV": 0.39, "film's_bonds_changed": "none", "neighbours_Å": "C 2.07, C 2.10, C 2.12, H 2.12, C 2.13, C 2.26, C 2.27", "guest's_Bader_charge_e": 0.44, "cell's_moment_μB": 0, "atoms_within_3.6_Å_of_the_guest_xyz": "C 1.83 -0.37 -0.90; C 0.76 -1.87 0.56; C 0.46 2.02 -0.45; H -1.34 -0.72 1.48; C 0.36 1.27 -1.68; C -0.40 -2.22 -0.15; C 2.20 0.57 0.10; C 1.38 0.27 -2.17; H -2.60 -0.53 -0.66; C 1.94 -1.90 -0.42; C 1.87 2.05 0.14; C 0.02 -2.61 -1.50; C -1.57 -1.75 1.88; C 2.80 0.16 1.27; C 0.91 -2.25 2.02; H -0.42 2.64 1.72; C -1.56 -2.69 0.71; H -1.28 -0.30 -2.93; C -0.51 3.18 -0.31; C -0.67 1.75 -2.65; C 1.36 -2.64 -1.60; C -1.89 2.71 -0.75; C 2.07 2.33 1.65; C -1.96 2.17 -1.96; C -0.41 -2.06 2.83; C -3.17 -1.45 -0.84"}}}}, "charges_with_no_value": {"+2": "In r²SCAN a hole lies in the film, or in a new bond between its anions, in most or all of the cells."}, "doubts": ["Some of these results are doubtful; see the notes after them."], "notes_on_the_results": {"doubts": ["At charge −1 in cell 1, in r²SCAN, r²SCAN+rVV10 and PBEsol, an electron lies in the film, away from the guest.", "At charge 0 in cell 1, in PBEsol, a hole lies in the film, or in a new bond between its anions.", "At charge 0 in cell 1, in r²SCAN, r²SCAN+rVV10, HSE06 and DD-PBE0, much of the spin lies in the film, away from the guest.", "At charge +1 in cell 1, in r²SCAN, r²SCAN+rVV10, PBEsol, HSE06 and DD-PBE0, a hole lies in the film, or in a new bond between its anions."]}, "run_times": ["the guest's starting places, by geometry alone, 2 runs: 18 to 52 s each on 4 vCPUs (Intel Xeon).", "relaxations with a learned potential, and not DFT, 16 runs (151 atoms): 6 to 37 s each on one shared H100.", "relaxations at each charge, in r²SCAN at the searches' cutoff, in our DFT code, 2 runs (151 atoms): 152 to 157 s each on one H100.", "single points in r²SCAN, then r²SCAN+rVV10, then PBEsol, with the search for lower states, in our DFT code, 8 runs (150 to 151 atoms): 64 to 201 s each on 8 vCPUs (AMD EPYC, AMD EPYC 9755).", "single points in HSE06, then DD-PBE0, with the search for lower states, in our DFT code, 2 runs (150 atoms): 14 s each on one H200.", "relaxations at each charge, in r²SCAN at the searches' cutoff, in our DFT code (151 atoms): 499 s on 4 vCPUs (AMD EPYC 9755).", "single points in HSE06, then DD-PBE0, with the search for lower states, in our DFT code, 6 runs (151 atoms): 22 to 32 s each on one H100.", "relaxations of the film with the guest taken out, in r²SCAN at the searches' cutoff, in our DFT code, 2 runs (150 atoms): 141 to 495 s each on 4 vCPUs (AMD EPYC 9755).", "single points in r²SCAN, with the search for lower states, in our DFT code (150 atoms): 390 s on 8 vCPUs (AMD EPYC 9755).", "the free atom in r²SCAN, in our DFT code (1 atoms): 272 s on 8 vCPUs (AMD EPYC).", "the free atom in r²SCAN+rVV10, in our DFT code (1 atoms): 353 s on 8 vCPUs (AMD EPYC).", "the free atom in PBEsol, in our DFT code (1 atoms): 389 s on 8 vCPUs (AMD EPYC).", "the free atom in HSE06, in our DFT code (1 atoms): 138 s on 8 vCPUs (AMD EPYC).", "the free atom in DD-PBE0, in our DFT code (1 atoms): 143 s on 8 vCPUs (Intel Xeon).", "the guest's own crystal, relaxed in r²SCAN, in our DFT code (1 atoms): 13 s on 8 vCPUs (AMD EPYC).", "the guest's own crystal, relaxed in r²SCAN+rVV10, in our DFT code (1 atoms): 15 s on 8 vCPUs (AMD EPYC).", "the guest's own crystal, relaxed in PBEsol, in our DFT code (1 atoms): 10 s on 8 vCPUs (AMD EPYC)."]}